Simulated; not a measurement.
{"formula": "Y2Au3Ga6", "space_group": "P-62m", "property": "optical response and colour of a metal", "method": {"name": "r²SCAN", "program": "dft", "known_error": "In our tests on 21 metals, its reflectance near 633 nm missed the measured one by 4 percentage points in the median, but by 19 to 28 in copper, TiN and AuAl₂, and in an earlier test by 38 in VN."}, "notes": ["The spectrum is that of independent particles, without local fields or spin–orbit coupling. The free electrons' damping isn't calculated, but taken as 0.1 eV. The transitions between bands are smeared by 0.1 eV, and their lifetimes, which would smooth peaks and dips, are left out.", "A reflectance is a flat surface's at normal incidence, and the colour is that of its mirror reflection in daylight. They and ε are means over polarisations. The film is free-standing and has that mean ε, and the sunlight is AM1.5G. The sphere is far smaller than the wavelength, and a value for a range is a mean over photon energy. The dip is the lowest clear local minimum from 390 to 750 nm, and its place is only rough.", "r²SCAN puts the filled d bands of Au too high, so any transitions from them begin too low, in a true metal by some tenths of an eV.", "The lowest plasmon is taken as the first energy at which ε₁ rises through zero with an ε₂ under 2, or under 5 if that zero is sharp. The strongest peak of energy loss can lie far higher. Over 8 eV ε₁ often grazes zero, so the plasmon can be many eV wide, and another zero could have counted. Its energy hasn't been tested against measurement."], "structure": {"cell": {"a": 7.691, "c": 4.215}, "sites": [["Y", "2c", "1/3", "2/3", 0], ["Au", "3g", 0.3724, 0, 0.5], ["Ga", "3f", 0.1909, 0, 0], ["Ga", "3g", 0.6961, 0, 0.5]], "relaxed_in": "r²SCAN", "starting_structure": "a calculated one from the Alexandria database"}, "values": {"unscreened_plasma_energy_of_free_electrons_eV": 3.82, "least_unscreened_plasma_energy_over_polarisations_eV": 3.27, "polarisation_of_plasmon_and_onset": "along c", "lowest_plasmon_eV": 13.85, "interband_onset_eV": null, "reflectance_percent": {"450 nm": 60, "550 nm": 50, "633 nm": 52, "650 nm": 52}, "permittivity_at_633_nm": {"ε1": 4.4, "ε2": 22}, "dip_in_reflectance": {"wavelength_nm": 560, "reflectance_percent": 50}, "interband_ε2": {"0.5 eV": 50, "0.75 eV": 48, "1 eV": 39, "1.25 eV": 25, "1.5 eV": 18, "2 eV": 22, "3 eV": 18, "5 eV": 6.5}, "colour_CIELAB": {"L*": 77, "a*": 2, "b*": -7, "C*": 7}, "sunlight_absorbed_by_an_opaque_piece_percent": 42, "daylight_through_a_10_nm_film_percent": 20, "width_of_hyperbolic_range_eV": 0.0, "absorption_of_a_small_sphere_in_water_um2_per_um3": {"400 to 700 nm": 11, "700 to 1350 nm": 5.4}, "mean_interband_ε2_from_800_to_2500_nm": 37}, "ground_state": {"method": "r²SCAN", "program": "dft", "energy_above_hull_meV_per_atom": 20, "magnetic_order": "none"}, "notes_on_the_results": {"notes": ["The free electrons' plasma energy is 3.82 eV (3.3 across c and 4.7 along c). The plasmon is given for light polarised along c, where the crystal conducts best. That polarisation's ε₁ first rises through zero at 1.72 eV, but with an ε₂ of 14 that is too damped to count as a plasmon. The lowest zero that is sharp, or has little loss, is the plasmon at 13.85 eV.", "Up to 8 eV, the mean ε₂ of the transitions between bands has local peaks of 54 at 0.6 eV and 28 at 2.5 eV. For light polarised along c, the ε₂ of the transitions between bands is already over 1 at 0.3 eV, the lowest energy that is looked at, so no onset is given. A clear window, in which it stays under 1 just above the plasmon, is looked for only where the plasmon lies under 5 eV.", "At 633 nm, depending on the polarisation, it reflects 54% across c and 48% along c, a contrast of 6 points.", "The absorption of a small sphere of it in water has no strong, clear peak between 0.5 and 5 eV, but rises to 76 μm² per μm³ by 5 eV. The sphere's plasmon needs ε₁ near −3.5 and a small ε₂.", "From 0.43 eV to 1.01 eV, ε₁ is negative for one polarisation and positive for another, and that is the widest of several such stretches. But to count as hyperbolic it has to be larger in size than ε₂ in both, and no such range is 0.05 eV wide. Within that stretch it comes nearest at 0.55 eV, where ε is 20 + 51i across c and −36 + 91i along c."]}, "run_times": {"this_property": ["r²SCAN single point with independent-particle optics (11 atoms, 360 k-points, 153 bands, k·p interpolation between the k-points): 1.9 min on 4 vCPUs (AMD EPYC)."]}}